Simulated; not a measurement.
{"material": "amorphous C₄₆Si₃₅B₁₁N₈ at 2.866 g/cm³", "nominal_atomic_percent": {"B": 11.0, "C": 46.0, "N": 8.0, "Si": 35.0}, "how_its_cells_were_made": "Learned potentials (NEPs) cooled 6 melts of about 100 atoms (starting temperature 3700 to 4600 K) at 9.2 to 32 K/ps, at the stated density. Of several coolings of each, the amorphous one of lowest energy was annealed by the learned potential PET-MAD. The amorphous ones were 5 from NEP89 and 1 from the NEP fitted to PBEsol. VASP, in r²SCAN+rVV10 without spin, then relaxed each glass's atoms at 0 K. Springs hindered gas molecules from forming while it was hot. The density is an input. So fast a quench leaves far more dangling bonds than a real film has, and the composition may really crystallise or unmix.", "cells": 6, "density": {"method": "It's an input.", "g_per_cm3": 2.87}, "pressure": {"method": "The static pressure at that density, in r²SCAN+rVV10 by our DFT code.", "known_error": "It was within 1.5 GPa of VASP's in 19 films. It depends on the quench, and isn't a prediction of a deposited film's stress.", "gpa": -1.7}, "thermal_conductivity": {"method": "Calculated by the harmonic theory of Allen and Feldman, in r²SCAN+rVV10 without spin, by our plane-wave PAW DFT code. That relaxed each cell's atoms again at its volume, to 0.003 eV/Å, and found its force constants by perturbation theory, at 500 eV and the k-point (¼, ¼, ¼). They were interpolated to 4×4×4 wavevectors, with the long-ranged forces of the Born charges. Those forces are left out in cells 2, 4, 5 and 6, where the filled and empty levels at that k-point, which may be a defect's, lie within 0.5 eV, and the levels there are smeared by 0.05 eV. A mode's diffusivity sums its couplings to the others by the heat flux, and we gave that sum's delta function a Gaussian's standard deviation of 1.9 to 2 meV, which is four spacings of the lower half of the modes. The modes have Bose–Einstein statistics, and the structure is frozen at every temperature. Anharmonicity, the long free paths of sound waves, any electrons' heat and a film's interfaces are left out.", "known_error": "It failed its check, and can read far too low. For 17 films of silicon nitride, silicon and carbon at room temperature, it gave a median 0.7 of the measured value, and 0.4 to 1.0 for eight in ten. It told them apart no better than one constant does. Hydrogenated silicon came out at a third of the measured value, and a bulk diamond-like carbon at under a tenth. Three carbon films read 0.8 to 1.5 at room temperature, and 0.4 to 0.9 at 100 K.", "numerical_tests": "In tests on ten networks' cells, more k-points moved the value at 300 K by 1% or less, and the Born charges' forces by up to 3%. Twice the atoms raised silicon's by 11%. VASP's force constants, with our own sum, agreed within about 1% in one cell.", "cautions": ["Some of these results are doubtful; see the notes after them."], "at_300_k_w_per_m_k": 1.43, "its_standard_error_over_the_cells": 0.02, "by_cell_at_300_k_w_per_m_k": {"1": 1.46, "2": 1.48, "3": 1.41, "4": 1.39, "5": 1.48, "6": 1.35}, "thermal_diffusivity_at_300_k_mm2_per_s": 0.658, "by_temperature_w_per_m_k": {"100 K": 0.526, "150 K": 0.866, "200 K": 1.12, "250 K": 1.3, "300 K": 1.43, "400 K": 1.59, "500 K": 1.68, "600 K": 1.74}, "notes_on_the_results": {"cautions": ["In cells 1, 2, 3, 4 and 5, halving or doubling the Gaussian changes the value at 300 K by 11 to 13%.", "In every cell, halving or doubling the Gaussian changes the value at 100 K by 22 to 29%."]}}, "minimum_thermal_conductivity": {"method": "Cahill and Pohl's formula, for comparison, with the speeds of sound from Voigt's averages of VASP's r²SCAN+rVV10 elastic constants. For those a learned potential proposed how the ions follow a strain.", "known_error": "For 17 films, the value at 300 K was a median 0.75 of the measured one, and 0.55 to 1.5 for eight in ten. It told them apart no better than one constant does.", "longitudinal_and_transverse_speeds_km_per_s": [11.0, 6.63], "at_300_k_w_per_m_k": 1.7, "at_high_temperature_w_per_m_k": 2.9}, "thermodynamics": {"method": "Our harmonic sums over the same r²SCAN+rVV10 modes of our DFT code, at constant volume.", "known_error": "They weren't checked against measurements. They leave out anharmonicity, expansion, the glass transition and the configurational entropy.", "heat_capacity_j_per_g_k": {"100 K": 0.148, "150 K": 0.314, "200 K": 0.48, "250 K": 0.63, "300 K": 0.757, "400 K": 0.949, "500 K": 1.07, "600 K": 1.16}, "vibrational_entropy_at_300_k_j_per_k_and_mole_of_atoms": 9.05, "zero_point_energy_mev_per_atom": 114.0}, "vibrations": {"method": "Our sums over the same harmonic r²SCAN+rVV10 modes and Allen–Feldman diffusivities of our DFT code, with the cells pooled. A participation ratio is 1 where all atoms share a mode's energy equally.", "known_error": "They weren't checked against measurements. In four cells of various glasses, VASP's wavenumbers agreed within about 5 cm⁻¹ (root mean square). So small a cell describes the lowest band poorly, and overstates a localised mode's participation ratio.", "columns": ["per cent of the modes", "their mean diffusivity in mm²/s", "per cent of the conductivity at 300 K", "their mean participation ratio at Γ", "per cent of the infrared intensity at Γ, by the Born charges of cells 1 and 3"], "by_wavenumber_per_cm": {"0 to 100": [0.5, 5.01, 6.7, 0.05, 0.0], "100 to 200": [4.1, 1.73, 19.3, 0.36, 0.9], "200 to 300": [10.8, 0.922, 25.0, 0.41, 1.3], "300 to 400": [13.3, 0.753, 22.7, 0.41, 2.6], "400 to 500": [11.3, 0.581, 12.9, 0.43, 4.9], "500 to 600": [10.9, 0.387, 6.9, 0.41, 7.9], "600 to 700": [10.4, 0.223, 3.1, 0.31, 11.9], "700 to 800": [10.6, 0.146, 1.6, 0.23, 19.6], "800 to 900": [10.6, 0.127, 1.1, 0.2, 21.0], "900 to 1000": [7.7, 0.097, 0.5, 0.16, 13.5], "1000 to 1100": [4.8, 0.058, 0.1, 0.1, 8.3], "1100 to 1200": [2.6, 0.024, 0.0, 0.07, 3.8], "1200 to 1300": [1.1, 0.01, 0.0, 0.04, 1.7], "1300 to 1400": [0.5, 0.004, 0.0, 0.03, 1.4], "1400 to 1500": [0.5, 0.007, 0.0, 0.03, 1.2], "1500 to 1600": [0.2, 0.0, 0.0, 0.02, 0.0], "2100 to 2200": [0.1, 0.0, 0.0, 0.02, 0.0]}}, "run_times": ["r²SCAN+rVV10 relaxation, perturbation theory with a field and Allen–Feldman sums in our DFT code, 2 runs (97 atoms): 479 to 539 s each on 16 vCPUs (AMD EPYC).", "r²SCAN+rVV10 relaxation, perturbation theory and Allen–Feldman sums in our DFT code, 4 runs (97 to 103 atoms): 354 to 518 s each on 16 vCPUs (AMD EPYC)."]}